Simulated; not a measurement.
{"fragment": "Co(CH2CHCH2)(CO)3", "formula": "CoC6H5O3", "covered_by": "CH3*, 10 in the cell, or 6.3 a nm²", "face": "CoAl(110)", "about": "Part of a network of reactions for the thermal atomic layer deposition of CoAl on itself. The slab was cut from the crystal at rev-vdW-DF2's lattice (a = 2.839 Å), and is 6.2 Å thick, with its lowest 50% of atoms held and Al and Co outermost. It's the face that NiAl and RhAl have lowest in rev-vdW-DF2, and its surface energy is 5% above that of CoAl's own lowest, (210), at the middle of the film's range of chemical potentials. In rev-vdW-DF2's tests of this slab with Cl, CO and an adatom, a finer k-mesh than the energies' moved an energy of adsorption by up to 0.02 eV (0.8%), a wider cell (where the site was the same) by 0.006 eV (0.3%), and more held layers by 0.04 eV (1.9%), where the percentages are of those energies' mean size. The clean slab has no moment in rev-vdW-DF2, but r²SCAN+rVV10 has a magnetic state that is 41 meV an atom lower, which isn't used.", "method": "Plane-wave PAW DFT in our DFT code. rev-vdW-DF2 made the structures and vibrations, from starts that learned potentials proposed, and r²SCAN+rVV10, optB88-vdW and RPBE are single points on those structures. optB88-vdW is close kin to rev-vdW-DF2, so their agreement shows little. RPBE has no dispersion, so it binds large fragments too weakly, to the slab and to each other. A star marks what is adsorbed. Energies are electronic, with no zero-point energy unless they say so. PET-MAD ran with D3 dispersion. The slab is Al56Co56, with its lowest 56 atoms held, in a cell of 1.60 nm² by 27.5 Å, with a dipole correction. Its k-mesh is 2×2 shifted for structures and 2×2 shifted for energies, which are extrapolated from a Gaussian smearing of 0.2 eV. Each energy had a search for lower electronic states. rev-vdW-DF2's also tested for a magnet, and the other methods have spin only where it found one. In a bond or a structure the slab's atoms are marked (s) and the layer's (l), and z is from the slab's highest atom under the layer alone. Atoms count as bonded within 1.22 times the sum of their covalent radii plus 0.1 Å, and hollows of different stacking aren't told apart. Wavenumbers are with the slab held still, so by the reduced mass the stretch of a bond to one of its atoms is too low, by up to about half where that atom is much the lighter. The layer is held still too, so the stretch of a heavy atom's bond to one of its light atoms can be several times too low. The layer's copies are spectators, and whatever the equation names is added to them. Every structure has that same count, which stay whole on the slab but are arranged anew, and its energy is taken against the layer alone, as its own search arranged it, which needn't be the lowest way. What is added can squeeze the spectators into the rest of a small cell, which can cost more than on a wide face at this coverage. Only a metal atom that is added, bare or in a complex, may bond to spectators, and not if one of its ligands is their like. Any other bond to one counts as another species, and so as another step. Whether such a layer would form, or last at a process's temperature, isn't tested here.", "the_layer_alone_in_rev-vdW-DF2": {"copies_by_their_bonds": {"C to 1 Al and 2 Co": 4, "C to 1 Al and 1 Co": 4, "C to 1 Co": 2}}, "known_errors": ["Against 9 binding energies of H, O and small molecules on Ru, Rh and Ir, derived from measurements, the mean absolute error was 0.33 eV (29% of the mean size) in rev-vdW-DF2, 0.49 (43%) in r²SCAN+rVV10, 0.33 (29%) in optB88-vdW and 0.29 (25%) in RPBE. In rev-vdW-DF2, all of them were too strong. RPBE's error is mostly that of NH₃ and two alkanes, which it binds too weakly or not at all. In rev-vdW-DF2, 7 differences between them of over 0.2 eV (0.61 on average) were 25% off, and 100% had the right sign. So rev-vdW-DF2 missed our pass mark (0.2 eV and 25%, with differences under 50% off and 85% right in sign). Trends between faces are barely tested. No measured case had a halogen, a precursor or a large ligand, or was on Mo or a compound.", "In all 26 whole reactions that were checked against tabulated enthalpies (of metal halides, carbonyls and RuO₄), all four methods put the way from the gaseous precursor to the film too far uphill, by a mean 1.6 to 1.9 eV a molecule (47% to 57% of the mean size). Their spread doesn't show this error, and how it's shared among the steps is unknown.", "That check is of clean faces. Among spectators only two values were checked, water's binding among O on Ru and CO's barrier to burning among O on Rh (with 0.44 of a layer, against the measured 0.5), and the mean absolute error was 0.18 eV (20% of the mean size) in rev-vdW-DF2, 0.33 (37%) in r²SCAN+rVV10, 0.18 (21%) in optB88-vdW and 0.27 (30%) in RPBE. These are too few for a pass.", "A lower arrangement may exist. A fragment that is no step's reactant has seldom had such a start.", "Of 161 random states and tops on covered faces, a search twice as long from another seed found one lower by over 0.1 eV for 29 (18%), by 1.12 eV at most, and only a higher one for 25. It found one for 1 of the 2 that had none.", "In 14 random cases with no spin in the narrower cells, VASP's r²SCAN+rVV10 gave the saddles' heights over their two ends within 0.008 eV of this program's on average (1.0% of their mean size), and 0.04 eV at worst."], "search": "The learned potential PET-MAD relaxed 56 starts, and then 32 changes to the lowest. The starts brought the free molecule down onto the layer or into a hole in it, or took its poses from the clean face, so a lower form may lie behind a barrier. Another learned potential relaxed the lowest again. DFT relaxed 4 of the proposed structures.", "reaction": "Co(CH2CHCH2)(CO)3(g) → Co(CH2CHCH2)(CO)3*", "its_energy_eV": {"covered": {"rev-vdW-DF2": -0.43, "r²SCAN+rVV10": -0.47, "optB88-vdW": -0.6, "RPBE": 0.33, "range": "0.93 eV, 203% of their mean size (0.17 eV without RPBE)", "signs": "differ, but only by RPBE's"}, "clean": {"rev-vdW-DF2": -0.61, "r²SCAN+rVV10": -0.81, "optB88-vdW": -0.54, "RPBE": 0.5}}, "rise_from_the_clean_face_eV": {"rev-vdW-DF2": 0.18, "r²SCAN+rVV10": 0.34, "optB88-vdW": -0.06, "RPBE": -0.17, "range": "0.51 eV, 272% of their mean size (0.40 eV without RPBE)", "signs": "differ"}, "in_rev-vdW-DF2": {"bonded": "it lies clear of the slab", "bonded_on_the_clean_face": "C to 1 Co; C to 1 Al and 2 Co; H to 1 Co", "bonds_to_the_slab_Å": "none, and the nearest contact is 3.77 Å", "own_bonds_Å": {"Co1–C2": 2.12, "Co1–C5": 2.02, "C2–C5": 1.41, "Co1–C7": 2.1, "C5–C7": 1.42, "Co1–C10": 1.79, "C10–O11": 1.16, "Co1–C12": 1.75, "C12–O13": 1.16, "Co1–C14": 1.77, "C14–O15": 1.15}, "bader_charge_e": -0.03, "bader_charges_e": {"Co1": 0.65, "C2": -0.11, "C5": -0.07, "C7": -0.11, "C10": 0.92, "O11": -1.14, "C12": 0.93, "O13": -1.13, "C14": 0.93, "O15": -1.12}, "work_function_eV": {"the_layer_alone": 4.09, "with_it": 4.07}, "wavenumbers_cm-1": "21 28 33 40 45 54 75 88 93 104 123 128 328 359 371 379 417 451 472 493 514 541 545 574 591 767 799 913 914 938 952 1015 1183 1222 1379 1463 1481 1969 1987 2038 3042 3043 3083 3130 3133", "to_the_nearest_spectators_Å": ["H3–H(l) 2.13", "H3–H(l) 2.29", "O11–H(l) 2.65"], "structure_Å": "Co1 0.00 0.00 5.34; C2 -1.46 -1.32 4.55; H3 -1.01 -1.72 3.64; H4 -2.49 -0.97 4.44; C5 -0.97 -1.70 5.81; H6 -1.59 -1.62 6.71; C7 0.42 -1.98 5.89; H8 0.92 -2.44 5.04; H9 0.88 -2.15 6.86; C10 1.41 0.08 4.23; O11 2.40 0.20 3.64; C12 -1.03 1.33 4.83; O13 -1.71 2.19 4.47; C14 0.48 0.66 6.91; O15 0.81 1.10 7.92; H(l) 0.72 -2.03 2.42; H(l) -0.98 -3.59 2.32; H(l) 4.13 -0.76 1.87"}, "notes": ["Co(CH2CHCH2)(CO)3* is bound differently on the clean face (C to 1 Co; C to 1 Al and 2 Co; H to 1 Co), so the two faces' values are of unlike states."], "doubts": ["Some of these results are doubtful; see the notes after them."], "notes_on_the_results": {"doubts": ["Co(CH2CHCH2)(CO)3* had the program's warning on its electronic state: unconfirmed nonmagnetic state."]}, "run_times": ["a search for a fragment's layers with the learned potential PET-MAD (208 atoms): 7,559 s on 16 vCPUs (AMD EPYC).", "anneals by molecular dynamics, and relaxations with a learned potential, and not DFT (152 atoms): 92 s on one shared H100.", "relaxations with a learned potential, and not DFT, 2 runs (152 to 167 atoms): 2 to 4 s each on one shared H100.", "rev-vdW-DF2 relaxation of a slab in our DFT code, 8 runs (152 to 167 atoms): 318 to 2,592 s each on 16 vCPUs (AMD EPYC).", "rev-vdW-DF2 single point on a slab in our DFT code, with a search for lower electronic states, 4 runs (152 to 167 atoms): 84 to 4,183 s each on 16 vCPUs (AMD EPYC).", "a search for a fragment's poses with the learned potential PET-MAD (127 atoms): 1,530 s on 16 vCPUs (AMD EPYC).", "a search for a fragment's poses among spectators with the learned potential PET-MAD (167 atoms): 1,213 s on 16 vCPUs (AMD EPYC).", "r²SCAN+rVV10 single point on a slab in our DFT code, with a search for lower electronic states, 2 runs (152 to 167 atoms): 280 to 375 s each on 16 vCPUs (AMD EPYC).", "optB88-vdW single point on a slab in our DFT code, with a search for lower electronic states, 2 runs (152 to 167 atoms): 84 to 131 s each on 16 vCPUs (AMD EPYC, Intel Xeon).", "RPBE single point on a slab in our DFT code, with a search for lower electronic states, 2 runs (152 to 167 atoms): 45 to 52 s each on 16 vCPUs (AMD EPYC).", "rev-vdW-DF2 force constants of an adsorbate by finite differences in our DFT code, 3 runs (167 atoms): 1,208 to 1,373 s each on 16 vCPUs (AMD EPYC)."]}